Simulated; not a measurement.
{"formula": "YbCd6", "space_group": "I23", "property": "sound speeds, the Debye temperature, and rough estimates of the thermal conductivity", "method": {"name": "Christoffel's equation for sound, starting from the crystal as relaxed in RPBE", "program": "dft", "in_general": "The elastic constants, from strained cells in the ground state's own method, give the speeds and the Debye temperature. Cahill's model gives the conductivity of a glass, and Slack's formula a rough one for the crystal, with no scattering calculated and the anharmonicity guessed from Poisson's ratio. In our test on 51 measured crystals, with r²SCAN's elastic constants, Slack's was typically off by a factor of 2.6, either way. The ground state's own program gives the stresses. Our own scripts fit the elastic constants to them, and apply the published formulas.", "caveats": ["In the real crystal, the Cd₄ tetrahedron at the centre of each cluster takes several orientations at random. Here they all have the same idealised one, with corners on the threefold axes."]}, "caution": "Some of these results are doubtful; see the notes after them.", "structure": {"cell": {"a": 16.113}, "sites": [["Yb", "24f", -0.0016, 0.1882, 0.3012], ["Cd", "24f", 0, 0.2385, 0.0929], ["Cd", "8c", 0.434, 0.434, 0.434], ["Cd", "24f", 0.2004, 0.1174, 0.3393], ["Cd", "8c", 0.1575, 0.1575, 0.1575], ["Cd", "24f", -0.0014, 0.4041, 0.3453], ["Cd", "12d", 0.406, 0, 0], ["Cd", "8c", 0.8282, 0.8282, 0.8282], ["Cd", "24f", 0.7996, 0.8844, 0.6551], ["Cd", "12e", 0.1894, 0, 0.5]], "relaxed_in": "RPBE", "starting_structure": "one of 1971 from the Crystallography Open Database, in which we moved one misplaced Cd site"}, "values": {"longitudinal_sound_speed_of_a_polycrystal_in_km/s": null, "shear_sound_speed_of_a_polycrystal_in_km/s": null, "Debye_mean_of_the_sound_speeds_in_km/s": null, "highest_sound_speed_in_any_direction_in_km/s": null, "lowest_sound_speed_in_any_direction_in_km/s": null, "acoustic_impedance_of_a_polycrystal_in_MRayl": null, "Debye_temperature_from_the_elastic_constants_in_K": null, "least_lattice_thermal_conductivity_at_300_K_by_Cahill's_model_in_W/(m_K)": null, "lattice_thermal_conductivity_at_300_K_by_Slack's_formula_in_W/(m_K)": null}, "notes_on_the_results": {"notes": ["Sound, from the elastic constants by the DFT code's RPBE: there are no speeds to give.", "Stiffness: a strain of about 2% moves atoms by up to 0.77 Å, too far for the stresses to be taken as linear in it, so there are no reliable elastic constants. The crystal is very soft along that motion, or unstable. Atoms of the site Cd2 move furthest, one of them roughly along [110], under the strain ε₃ = −2%, ε₆ = +3%.", "A linear fit to the stresses all the same gives, in GPa, C₁₁ = 65.1, C₁₂ = 23.2, C₄₄ = 11.6 (atoms relaxed under strains of about 2%). Hill's mean of those gives a bulk modulus of 37.2 GPa and a shear modulus of 14.8 GPa. These numbers may be far off, and don't count as results."]}, "run_times": {"this_calculation": ["RPBE relaxation in a fixed cell for the elastic constants, 2 runs (84 atoms, 4×4×4 k-mesh): 6.1 h (11 steps) and 7.8 h (9 steps) on 32 vCPUs (Intel Xeon)."]}}